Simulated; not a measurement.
{"formula": "V2Pd9Cu", "space_group": "P4/mmm", "property": "altermagnetism and spin splitting", "method": {"name": "r²SCAN", "program": "dft", "known_error": "Its classing of a given order agreed with a second analysis for all 137 antiferromagnets in our tests, so it is as sure as the calculated order and structure."}, "notes": ["The remaining notes are on the crystal's structure and ground state.", "r²SCAN can give a metal moments that are too large, or that the real one lacks, and can choose the wrong order."], "values": {"is_altermagnet": false, "largest_spin_moment_within_a_sphere_μB": 1.61}, "structure": {"cell": {"a": 3.851, "c": 11.647}, "sites": [["V", "2g", 0, 0, 0.3263], ["Pd", "1c", 0.5, 0.5, 0], ["Pd", "2e", 0, 0.5, 0.5], ["Pd", "2h", 0.5, 0.5, 0.3348], ["Pd", "4i", 0, 0.5, 0.1688], ["Cu", "1a", 0, 0, 0]], "relaxed_in": "r²SCAN", "starting_structure": "a calculated one from the Alexandria database"}, "ground_state": {"method": "r²SCAN", "program": "dft", "energy_above_hull_meV_per_atom": 6, "magnetic_order": "antiferromagnetic"}, "notes_on_the_results": {"notes": ["In the calculated order, spins are opposed in all of the V–V pairs at 3.85 Å and in all at 4.05 Å. The real crystal's pattern can be another.", "It isn't an altermagnet, since a translation takes one spin's atoms to the other's, which makes the two spins' bands the same at every k-point. None of the orders that were searched is one."]}}